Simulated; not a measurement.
{"formula": "NaCoNp2S4", "space_group": "Cmcm", "property": "effective masses", "method": {"name": "r²SCAN without spin–orbit coupling or phonons, as the bare bands' conductivity masses, averaged over each edge's carriers at 300 K", "program": "The DFT code and BoltzTraP2 26.3.1", "known_error": "Our tests don't cover masses that fail their checks, or that are from a gap under 0.1 eV."}, "notes": ["Carrier masses, by BoltzTraP2 on the DFT code's bands in r²SCAN without spin–orbit coupling, whose gap is 0.06 eV. They are averaged over the carriers in all of a band edge's valleys at 300 K, with one relaxation time. The figures in these notes are only a guide, and aren't given as values.", "Values are capped at 50 mₑ. A heavier mass is only rough, and the interpolation's noise can make it far too light.", "In reality an actinide's 5f bands are much changed by spin–orbit coupling and by correlation, which are left out, so the figures for any edge that is made of them are only a rough guide.", "The remaining notes are on the crystal's structure and ground state.", "A partly filled 5f shell has several states in r²SCAN, and a calculation can end in one that is up to 0.1 eV per atom above the lowest, with another gap and another ranking of the magnetic orders.", "The ground state's moments on neptunium are the spins alone, without the orbital moments that spin–orbit coupling brings. The real moments on neptunium, and their order, may be quite different, or they may vanish.", "r²SCAN puts the filled 5f levels of neptunium too high and the empty ones too low, so the real gap may be much wider than r²SCAN's. Spin–orbit coupling, which is left out, splits the 5f bands of neptunium, and may change the band gap markedly.", "r²SCAN can choose the wrong magnetic order, or give one to a crystal that really has none.", "r²SCAN puts the magnetic metals Cr, Fe and Co too low in energy beside many of their compounds, so this crystal's energy above the hull may be too high."], "caution": "Some of these results are doubtful; see the notes after them.", "values": {"electron_mass_mₑ": null, "hole_mass_mₑ": null}, "structure": {"cell": {"a": 3.966, "b": 13.394, "c": 13.922}, "sites": [["Na", "4c", 0, 0.0963, 0.25], ["Co", "4c", 0, 0.8273, 0.25], ["Np", "8f", 0, 0.365, 0.0639], ["S", "4a", 0, 0, 0], ["S", "4c", 0, 0.4339, 0.25], ["S", "8f", 0, 0.27, 0.6177]], "relaxed_in": "r²SCAN", "starting_structure": "a calculated one from the Alexandria database"}, "ground_state": {"method": "r²SCAN", "program": "dft", "energy_above_hull_meV_per_atom": 85, "magnetic_order": "antiferromagnetic"}, "notes_on_the_results": {"notes": ["Electrons: 0.28 mₑ along a, 2.53 along c and 2.85 along b, with a harmonic mean of 0.70. Their density-of-states mass, with all bands and valleys, is 1.14 mₑ. At the edge's own wavevector, the next band of its spin lies 0.19 eV higher. Among the states within 0.1 eV of the edge, that vertical distance falls to zero.", "Holes: 0.38 mₑ along a, 1.61 along c and 76 along b, with a harmonic mean of 0.91. Their density-of-states mass, with all bands and valleys, is 1.52 mₑ. At the edge's own wavevector, the next band of its spin lies 0.27 eV lower. Among the states within 0.1 eV of the edge, that vertical distance falls to about 0.03 eV.", "The magnetic cell is twice as large as the crystal's primitive cell. That folds the bands, so the next band can be the same one, brought from another wavevector.", "With a gap under 0.1 eV the masses are unsure, since a slight error in the levels could close it, or change a light mass greatly."]}, "run_times": {"this_property": ["r²SCAN single point with band energies, 8 runs (32 atoms, 126 k-points, spin-polarised): from 15 min (bands at 163 k-points) to 42 min (bands at 160 k-points) on 16 vCPUs, summing to 3.9 h.", "BoltzTraP2, band interpolation and Boltzmann transport (32 atoms, 22 bands, 429 irreducible k-points): 15 s on 4 vCPUs (AMD EPYC).", "Together these used 62 vCPU-hours."]}}